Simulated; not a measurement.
{"formula": "La2PdAu3As4", "space_group": "P-4m2", "property": "orbital make-up of the electronic states", "method": {"name": "r²SCAN, with Löwdin's projections of the states", "program": "our DFT code", "known_error": "In our tests on 61 crystals, our DFT code and VASP agreed within 0.05 eV on a centre and 1 point on a share nine times in ten, but another choice of orbitals often changes a share by 10 to 60% of itself, and typically moves a centre by 0.1 eV, or by 0.3 for an early metal's d and 0.7 for a metal's p."}, "notes": ["Our DFT code projects the states on free atoms' orbitals, made orthogonal by Löwdin's method, and our own script averages over energy, so counts and shares are approximate.", "A shell's centre is the mean energy of the middle 80% of its filled states, over all its element's atoms, and its marks are the means around their 10% and 90% points. Its count includes its share of the bonds, so a formally empty shell has one too.", "Energies are from the Fermi level, and states are counted down to −12 eV, or −17 for La 5d, As 4s and As 4p. A shell may have gaps between its marks, so its centre is a mean and needn't be a level. Weight in a distant band can pull a mark far out, and the centre too.", "Densities of states are of both spins, and are converged to about 5%, except beside narrow peaks and in dips. Those at the Fermi level are averaged over about 0.1 eV, so beside a steep edge they take in its tail.", "The rest of the states lies in shells that aren't named, such as most elements' outer s, or in no orbital, as between the atoms. Most metals' empty p shells aren't projected on, so their neighbours' counts and shares take in part of that weight.", "The d shell of La is wide enough to take in part of the neighbours' states, so its weight in the filled states and at the Fermi level can be too high.", "The f shell of La is empty in the free atom, so its count is mixed in from other states, and its weight in the filled states and at the Fermi level depends much on the projection.", "These states are calculated without spin–orbit coupling, which would split Au 5d."], "values": {"filled_shells": {"La 5d": {"electrons_per_atom": 2.0, "centre_eV": -3.09, "lower_mark_eV": null, "upper_mark_eV": -0.6}, "La 4f": {"electrons_per_atom": 0.2, "centre_eV": -1.72, "lower_mark_eV": -5.3, "upper_mark_eV": -0.2}, "Pd 4d": {"electrons_per_atom": 9.2, "centre_eV": -3.01, "lower_mark_eV": -4.5, "upper_mark_eV": -1.3}, "Au 5d": {"electrons_per_atom": 9.4, "centre_eV": -5.47, "lower_mark_eV": -6.6, "upper_mark_eV": -3.3}, "As 4s": {"electrons_per_atom": 1.7, "centre_eV": -11.45, "lower_mark_eV": -12.9, "upper_mark_eV": -3.8}, "As 4p": {"electrons_per_atom": 3.7, "centre_eV": -4.0, "lower_mark_eV": -6.9, "upper_mark_eV": -0.9}}, "states_at_the_fermi_level_per_eV_per_atom": 0.3, "mean_states_per_eV_per_atom_in_ranges_from_the_fermi_level": {"−1.5 to 0 eV": 0.45, "−0.3 to 0 eV": 0.36, "0 to 0.3 eV": 0.26, "0 to 1.5 eV": 0.67}, "shares_at_the_fermi_level_percent": {"As 4p": 46, "La 5d": 18, "Au 5d": 12, "La 4f": 7, "Pd 4d": 7, "As 4s": 3, "the rest": 6}, "states_at_the_fermi_level_per_eV_per_atom_of_its_element": {"La 5d": 0.27, "La 4f": 0.11, "Pd 4d": 0.22, "Au 5d": 0.12, "As 4s": 0.023, "As 4p": 0.35}}, "structure": {"cell": {"a": 4.564, "c": 10.239}, "sites": [["La", "2g", 0, 0.5, 0.2437], ["Pd", "1a", 0, 0, 0], ["Au", "1b", 0.5, 0.5, 0], ["Au", "2g", 0, 0.5, 0.6296], ["As", "1c", 0.5, 0.5, 0.5], ["As", "1d", 0, 0, 0.5], ["As", "2g", 0, 0.5, 0.8732]], "relaxed_in": "r²SCAN", "starting_structure": "a calculated one from the Alexandria database"}, "ground_state": {"method": "r²SCAN", "program": "our DFT code", "energy_above_hull_meV_per_atom": 125, "magnetic_order": "none"}, "notes_on_the_results": {"notes": ["Part of La 5d lies far down, among the s bands, which pull its lower mark down to −9.0 eV, so that isn't given as a value.", "Within 1.5 eV of the Fermi level the density of states, per eV and atom and averaged over about 0.1 eV, is highest (4.02) at the upper end of that range. Within 1.5 eV of the Fermi level it is lowest (0.21) at +0.35 eV."]}, "run_times": {"this_property": ["Our DFT code, r²SCAN single point with density of states (10 atoms, 256 k-points, 1,575-point k-mesh for the density of states): 54 s on 16 vCPUs (Intel Xeon)."]}}